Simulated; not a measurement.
{"formula": "EuNi12B6", "space_group": "R-3m", "property": "magnetic moments under pressure", "method": {"name": "r²SCAN, from cells of slightly less and more volume with the shape and atoms relaxed, at 0 K", "program": "dft", "known_error": "In our tests of r²SCAN on three strongly magnetic metals, the net moment's fall with pressure was within 12% of the measured one in two of them, but three times too small in YFe₂, and in 29 crystals whose d ln m/d ln V was 1 or more, another meta-GGA found no magnetic order in half, and typically differed by a factor of two in the rest."}, "notes": ["The remaining notes are on the crystal's structure and ground state.", "r²SCAN puts Eu's filled 4f levels too high, which narrows the gap of a compound of divalent Eu or closes it, and its volume can be 5% too small. It also binds trivalent Eu too weakly, by about 0.6 eV for each Eu atom beyond its usual error, in our test against measurement.", "r²SCAN can choose the wrong magnetic order in a metal."], "caution": "The crystal's structure or ground state is in some doubt; see the notes after the results.", "values": {"log_moment_slope_with_log_volume": 0.01, "hydrostatic_bulk_modulus_GPa": 194}, "structure": {"cell": {"a": 9.476, "c": 7.351}, "sites": [["Eu", "3a", 0, 0, 0], ["Ni", "18g", 0.3684, 0, 0.5], ["Ni", "18h", 0.0902, 0.9098, 0.3685], ["B", "18h", 0.1428, 0.8572, 0.624]], "relaxed_in": "r²SCAN", "starting_structure": "a measured one from the Crystallography Open Database"}, "ground_state": {"method": "r²SCAN", "program": "dft", "energy_above_hull_meV_per_atom": 0, "magnetic_order": "antiferromagnetic", "kind_of_order_is_decided_in_this_method": false}, "notes_on_the_results": {"notes": ["With 2% less and more volume (steps of 0.02 in ln V), and the shape and atoms relaxed, in the same magnetic order, the pressure changes by +4.07 and −3.68 GPa, which is a bulk modulus of 194 GPa. Each 1% of volume changes a by 0.33% and c by 0.33%.", "The integral of the spin density's size, which is 0.37 μB per atom, changes by −0.04% when squeezed and by +0.02% when stretched, so d ln m/d ln V is 0.01.", "The remaining notes are on the crystal's structure and ground state.", "Learned potentials relaxed some other structures of this formula and put them higher, and DFT didn't calculate them, so one may still be lower.", "The magnetic order is undecided, since the lowest states are too close to rank with confidence."]}, "run_times": {"this_property": ["r²SCAN relaxation in a fixed cell, 5 runs (38 atoms, 7×7×7 k-mesh, spin-polarised): from 73 s (2 steps) to 6.0 min (5 steps) on 16 vCPUs, summing to 14 min."]}}